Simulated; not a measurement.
{"formula": "Cu3VO4", "space_group": "I-42m", "property": "point defect", "of": {"defect": "Cu vacancy", "site": ["Cu", "4d", 0, 0.5, 0.25]}, "method": {"name": "r²SCAN supercell at one k-point, searched from several starting structures in PBEsol, corrected for its size, and set against HSE06's band edges", "program": "VASP 6.6.1, with our DFT code for the band edges and the permittivity, and pydefect 0.10.1 for the correction", "known_error": "This sort of defect wasn't checked systematically, but donors' levels deeper than 0.1 eV were 0.4 eV from measured ones on average, and anion vacancies' 0.6 eV; formation energies were 0.5 eV off for Schottky and Frenkel pairs, nearly all in halides, and a like calculation of neutral oxygen vacancies was 0.8 eV off."}, "notes": ["The remaining notes are on the crystal's structure and ground state.", "A real form can lie above another if it is made at high pressure or temperature. DFT can also misrank two forms, as r²SCAN puts rutile above anatase, and hcp Co above bcc.", "r²SCAN binds monovalent Cu in oxides too weakly against divalent Cu and the metal, by about 0.1 eV for each Cu atom in our test against measurement. So it makes Cu₂O unstable against CuO and Cu, though the real one is stable.", "r²SCAN puts Cu's and Ag's filled d levels too high, so such a compound's gap is typically 0.8 to 1.5 eV too narrow, and can close."], "caution": "Some of these results are doubtful; see the notes after them.", "values": {"stable_charges": null, "transition_levels": null, "formation_energy_with_fermi_level_at_valence_band_top_eV": null, "formation_energy_with_fermi_level_in_mid_gap_eV": null}, "structure": {"cell": {"a": 4.535, "c": 8.928}, "sites": [["Cu", "2a", 0, 0, 0], ["Cu", "4d", 0, 0.5, 0.25], ["V", "2b", 0, 0, 0.5], ["O", "8i", 0.2242, 0.2242, 0.3866]], "relaxed_in": "r²SCAN", "starting_structure": "a calculated one from the Materials Project"}, "ground_state": {"method": "r²SCAN", "program": "our DFT code", "energy_above_hull_meV_per_atom": 53, "magnetic_order": "none"}, "notes_on_the_results": {"notes": ["By its imaginary polar vibration the perfect crystal would distort at 0 K, and these numbers are for the undistorted form.", "Charges from +1 to −1 were calculated, in a supercell of 80 atoms whose images lie 10.0 Å apart. There, at one mean-value k-point, away from Γ, VASP relaxed seven defect structures with PBEsol, and then, with r²SCAN, the best at each charge that the defect held. A relaxation stops, often at its first step in the second functional, once it is predicted to gain under 4 meV more in the first or 8 meV in the second, and that gain is counted. One that runs out of steps may have up to 50 meV left. The size correction (after Kumagai and Oba) uses a static permittivity taken as 15 to 25 by axis. In our DFT code's perturbation theory with r²SCAN a polar vibration is imaginary, at 53i cm⁻¹, so the crystal has no static permittivity of its own, and that vibration is taken as real and very soft. Of two sites it is on the one that is lowest at a charge of −1, by 0.05 eV in PBEsol. Its other charges were started only there, and on another site its levels may differ.", "The band edges are HSE06's, by our DFT code, 1.8 eV apart. Aligned by the mean electrostatic potential, HSE06's valence-band top lies 1.00 eV below r²SCAN's, and its conduction-band bottom 0.37 eV above r²SCAN's, whose gap is 0.44 eV with the supercell's settings. Unless it is said below, a deep level stays put while those edges move, so its depth changes by that edge's shift.", "The defect's levels aren't settled, since the perfect crystal itself gains by the distortion that the defect sets off.", "What follows is what came out all the same, and none of it is settled. Started from the distortion around one of the defect's states, the perfect supercell falls by 1.00 eV in PBEsol, and each state's energy may hold a gain of that kind. As the Fermi level rises through the gap, the defect's charge goes from 0 to −1. (0/−1) is shallow: no deeper state of its hole was found, and a hydrogen-like model with a calculated band mass of 1.9 free-electron masses binds it by roughly 0.082 eV.", "At a charge of −1, its 4 nearest O (at first 2.02 Å away) move by up to 0.2 Å outwards and 0.1 Å inwards.", "Formation energy, not settled: 0.01 eV with the Fermi level in mid-gap (0.83 eV at the valence-band top and −0.89 eV at the conduction-band bottom), under the conditions of growth that favour the defect most, with a chemical potential, counted from the element at 0 K, of 0.00 eV for Cu, in equilibrium with elemental Cu. Where the energy is below zero, the defect would form until it had moved the Fermi level. These energies put the crystal 53 meV per atom above its competing phases of other formulas, so it is taken as level with them, which narrows the chemical potentials' range or fixes them.", "The remaining notes are on the crystal's structure and ground state.", "Another structure of this formula, one built by analogy with a form of Ag₃VO₄, in space group C2/c, lies 24 meV per atom below the crystal."]}, "run_times": {"this_property": ["Our DFT code, r²SCAN single point (8 atoms, 5×5×5 k-mesh): 4 s on 4 vCPUs (AMD EPYC).", "Our DFT code, HSE06 single point with band energies (8 atoms, 147 k-points, bands at 3 k-points): 47 s on 16 vCPUs (AMD EPYC).", "Our DFT code, r²SCAN single point with band energies (8 atoms, 245 k-points, bands at 4 k-points): 6 s on 4 vCPUs (AMD EPYC).", "Our DFT code, r²SCAN DFPT Γ-point phonons, permittivity and Born charges with their ground state (8 atoms, 432 k-points, further k-points of its own for the field's response): 42 s on 16 vCPUs (AMD EPYC).", "pydefect, finite-size charge corrections, 6 runs: 2 to 3 s each on 4 vCPUs, summing to 13 s.", "Its runs, timed or not, include those on the perfect crystal, and any on an element, but not those behind its hull of competing phases."]}}